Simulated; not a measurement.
{"formula": "C6H6AgBF4N4", "space_group": "Pc", "property": "Seebeck coefficient against doping and temperature", "of": {"carriers": "holes"}, "method": {"name": "Boltzmann equation at a constant relaxation time, on r²SCAN's bands with spin–orbit coupling and without rVV10", "program": "The DFT code and BoltzTraP2 26.3.1", "known_error": "In our only tests with gaps over 1 eV in r²SCAN, on three oxides and TiCoSb, whose gaps reach 2.2 eV, it fell short of all 14 measured coefficients, typically by a third. Our checks add no k-points between the lines that a note describes, so a value can occasionally be off by several times what they show, above all where many bands cross near an edge, as in a supercell."}, "notes": ["Each mass is that of one parabolic band with as many holes and the same conductivity or Seebeck coefficient.", "While one sign of carrier conducts, the coefficient depends on how the relaxation time changes with energy, and not on its length. The second set of values has scattering in proportion to the density of states, which in doped crystals missed measurements by more, nearly always falling short, and sometimes had the wrong sign.", "The highest power factor is sought among the dopings of 10¹⁷ to 10²¹ per cm³ that give the coefficient the carriers' own sign, and leave the Fermi level within 0.5 eV of the gap.", "Doping only moves the Fermi level in the static crystal's bands, which is crude at 10²¹ per cm³. Phonon drag and polarons are left out, and whether the crystal can be so doped or so heated isn't calculated.", "The remaining notes are on the crystal's structure and ground state.", "r²SCAN+rVV10 puts Cu's and Ag's filled d levels too high, so such a compound's gap is typically 0.6 to 1.1 eV too narrow, and can close."], "caution": "Some of these results are doubtful; see the notes after them.", "values": {"net_doping_per_cm3": [1e+18, 1e+19, 1e+20, 1e+21], "seebeck_coefficient_microvolt_per_K": {"300 K": [626, 427, 230, null], "600 K": [694, 496, 299, 115], "900 K": [738, 539, 342, 151]}, "seebeck_coefficient_with_scattering_by_density_of_states_microvolt_per_K": {"300 K": [606, 408, 212, null], "600 K": [664, 465, 267, 73], "900 K": [706, 507, 309, 119]}, "seebeck_coefficient_by_axis_microvolt_per_K": {"best conducting": {"300 K": [620, 421, 223, 41], "600 K": [673, 474, 276, null], "900 K": [null, null, null, null]}, "second": {"300 K": [636, 438, 242, null], "600 K": [null, null, null, null], "900 K": [null, null, null, 107]}, "third": {"300 K": [558, 360, 167, 89], "600 K": [663, 465, 272, 115], "900 K": [714, 515, 319, 131]}}, "conductivity_over_relaxation_time_1e18_per_ohm_m_s": {"300 K": [0.012, 0.12, 1.2, 9.2], "600 K": [0.0095, 0.094, 0.92, null], "900 K": [0.0073, 0.073, 0.72, 6.0]}, "conductivity_over_relaxation_time_by_axis_1e18_per_ohm_m_s": {"best conducting": {"300 K": [0.022, 0.22, 2.2, 15], "600 K": [0.016, 0.16, 1.5, null], "900 K": [0.011, 0.11, null, null]}, "second": {"300 K": [0.014, 0.14, 1.4, null], "600 K": [null, null, null, 10], "900 K": [0.011, 0.11, 1.0, 7.5]}, "third": {"300 K": [0.00025, 0.0024, 0.02, 0.087], "600 K": [0.00013, 0.0013, 0.012, 0.082], "900 K": [8.8e-05, 0.00088, 0.0085, 0.066]}}, "fermi_level_below_the_valence_band_top_eV": {"300 K": [-0.13, -0.07, -0.01, 0.11], "600 K": [-0.31, -0.2, -0.07, 0.08], "900 K": [-0.52, -0.34, -0.16, 0.05]}, "conductivity_mass_in_electron_masses": {"300 K": [2.3, 2.3, 2.4, 3.1], "600 K": [3.0, 3.0, 3.1, null], "900 K": [3.9, 3.9, 3.9, 4.7]}, "seebeck_mass_in_electron_masses": {"300 K": [2.8, 2.8, 2.7, null], "600 K": [2.4, 2.4, 2.3, 2.1], "900 K": [2.2, 2.2, 2.2, 2.1]}, "highest_power_factor_over_relaxation_time_1e10_W_per_m_K2_s": {"300 K": null, "600 K": null, "900 K": 14}, "doping_at_that_power_factor_per_cm3": {"300 K": null, "600 K": null, "900 K": 7e+20}, "seebeck_coefficient_at_that_power_factor_microvolt_per_K": {"300 K": null, "600 K": null, "900 K": 184}, "gap_of_these_bands_eV": 3.65}, "structure": {"cell": {"a": 5.198, "b": 7.634, "c": 12.745, "beta": 115.1}, "sites": [["Ag", "2a", -0.0011, 0.1255, 0.0008], ["B", "2a", 0.0719, 0.4007, 0.5046], ["C", "2a", 0.3153, 0.0122, 0.3551], ["C", "2a", 0.4019, 0.228, 0.7786], ["C", "2a", 0.4366, 0.0473, 0.7817], ["C", "2a", 0.5592, 0.0549, 0.219], ["C", "2a", 0.5689, 0.2364, 0.2126], ["C", "2a", 0.6958, 0.0055, 0.6515], ["N", "2a", 0.2127, 0.1218, 0.8924], ["N", "2a", 0.2678, 0.2665, 0.8453], ["N", "2a", 0.7051, 0.2746, 0.1467], ["N", "2a", 0.7838, 0.129, 0.1086], ["H", "2a", 0.1964, 0.3832, 0.8606], ["H", "2a", 0.2993, 0.1435, 0.3833], ["H", "2a", 0.4584, 0.3278, 0.7325], ["H", "2a", 0.4936, 0.3379, 0.2511], ["H", "2a", 0.7333, 0.1379, 0.6314], ["H", "2a", 0.7487, 0.3931, 0.1221], ["F", "2a", 0.3646, 0.3943, 0.5348], ["F", "2a", 0.9395, 0.5027, 0.9005], ["F", "2a", 0.9574, 0.2332, 0.489], ["F", "2a", 1.0263, 0.4874, 0.5928]], "relaxed_in": "r²SCAN+rVV10", "starting_structure": "a measured one from the Crystallography Open Database"}, "ground_state": {"method": "r²SCAN+rVV10", "program": "dft", "energy_above_hull_meV_per_atom": 224, "magnetic_order": "none"}, "notes_on_the_results": {"notes": ["The bands have a gap of 3.65 eV, against a gap of 3.66 eV without spin–orbit coupling.", "Within 0.3 eV of their top, the valence bands have maxima at the zone-boundary point k = (0.5, 0.5, −1) (one valley), at the zone-boundary point k = (0.5, 0.5, −0.5) (one valley, in one spin–orbit branch, 0.15 eV lower) and at the zone-boundary point k = (0, 0.5, 0) (one valley, 0.16 eV lower). Here k is in the reciprocal axes of the conventional cell. Valleys with a barrier of under 15 meV between them count as one. Where the coupling parts the spins, a valley that is named for a point may lie beside it. Where two bands cross, the interpolation can make the crossing look like a valley.", "The sums count the calculated bands' states within 1.2 eV of the band edges, with BoltzTraP2's limit on the Fermi function's argument (fd._FD_XMAX) set to 60. For the second set, our script finds the mean squared velocity at each energy in bins of 0.005 meV, on up to eight randomly shifted k-meshes.", "BoltzTraP2 interpolated the bands from 554 k-points that symmetry leaves distinct, and misses further points near the edges by about 1 meV. The crystal's lattice planes lie up to 11.5 Å apart, so each k-point near a band edge was put on a line of 12 across the zone, at right angles to those planes. As a check, the sums were repeated with lines of half as many, and with a Fourier series that is smoother from one line to the next, each time with other random shifts. That changes the given tables of Seebeck coefficients and conductivities by 5% or less, with a coefficient's size taken as at least 86 μV/K and at most 500. Any that it changes by over 5%, or doesn't give, is null, as is an axis's coefficient wherever its conductivity is. So is any mass or power factor that rests on one, or itself changes by over 10%, or whose best doping isn't settled.", "The values without an axis are for grains of all orientations side by side. In so low a symmetry the axes are the conductivity's principal ones, which are found anew at each doping and temperature. It can conduct under 5% as well along the third as it does at best, so the coefficient there is of little use.", "The remaining notes are on the crystal's structure and ground state.", "The crystal's relaxation moved far from the starting structure.", "Its volume ends 8% smaller than in the measured structure from which it began. The calculation leaves out thermal and zero-point expansion."]}, "run_times": {"this_property": ["r²SCAN single point (44 atoms, 24 k-points): 29 s on 4 vCPUs (AMD EPYC).", "r²SCAN single point (44 atoms, 105 k-points): 24 s on 16 vCPUs (AMD EPYC).", "r²SCAN single point with band energies, 3 runs (44 atoms, 24 k-points): from 16 s (bands at 17 k-points) to 33 s (bands at 77 k-points) on 16 vCPUs (AMD EPYC), summing to 69 s.", "r²SCAN+SOC single point with band energies, 3 runs (44 atoms, 24 k-points): from 46 s (bands at 38 k-points) to 3.7 min (bands at 138 k-points) on 16 vCPUs (Intel Xeon), summing to 5.9 min.", "r²SCAN+SOC single point with band energies, 2 runs (44 atoms, 24 k-points): 4.9 min (bands at 188 k-points) and 28 min (bands at 187 k-points) on 16 vCPUs (Intel Xeon).", "BoltzTraP2, band interpolation and Boltzmann transport, 3 runs (44 atoms, 24 bands): from 13 s (554 irreducible k-points) to 16 s (383 irreducible k-points) on 4 vCPUs (AMD EPYC), summing to 42 s.", "BoltzTraP2, band interpolation and search for valleys (44 atoms, 24 bands, 185 irreducible k-points): 3 s on 4 vCPUs (AMD EPYC).", "Together these used 11 vCPU-hours."]}}